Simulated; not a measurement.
{"formula": "Y6InGe2Se3", "space_group": "C2/m", "property": "relaxed structure and formation energy", "method": {"name": "r²SCAN+rVV10", "program": "dft"}, "notes": ["A learned potential took the relaxation's first steps, and DFT finished it. No distortion of lower symmetry was looked for, except any that an order of spins or orbitals brings, so the crystal may be unstable against one.", "The hull is built from a list of measured and predicted phases of these elements, in the same method. Most of those were relaxed by a learned potential and then loosely by DFT, which in a few left the potential's cell as it was.", "In our tests the cohesive energies of 22 transition metals missed by 0.4 eV per atom on average, and a compound carries its elements' errors in proportion.", "The states at the Fermi level are averaged over about 0.1 eV.", "A label such as Y1 counts that element's sites, in the structure's order.", "Our list of phases has no other structure of this formula, so none was compared."], "structure": {"cell": {"a": 18.278, "b": 4.102, "c": 8.416, "beta": 105.86}, "sites": [["Y", "4i", 0.1713, 0, 0.571], ["Y", "4i", 0.1706, 0, 0.0907], ["Y", "4i", 0.5006, 0, 0.2628], ["In", "2a", 0, 0, 0], ["Ge", "4i", 0.3355, 0, 0.6727], ["Se", "2c", 0, 0, 0.5], ["Se", "4i", 0.333, 0, 0.1717]], "relaxed_in": "r²SCAN+rVV10", "before_relaxation": {"source": "a calculated one from the Alexandria database", "space_group": "C2/m", "cell": {"a": 18.418, "b": 4.144, "c": 8.439, "beta": 106.74}, "sites": [["Y", "4i", 0.1711, 0, 0.5697], ["Y", "4i", 0.1716, 0, 0.089], ["Y", "4i", 0.4994, 0, 0.2642], ["In", "2a", 0, 0, 0], ["Ge", "4i", 0.3364, 0, 0.6755], ["Se", "2c", 0, 0, 0.5], ["Se", "4i", 0.3332, 0, 0.1728]]}}, "values": {"formation_energy_eV_per_atom": -1.491, "energy_above_hull_meV_per_atom": 95, "cohesive_energy_eV_per_atom": 5.24, "band_gap_eV": 0.0, "states_at_fermi_level_per_eV_per_atom": 0.34, "unenhanced_sommerfeld_coefficient_mJ_per_K2_per_mol_of_atoms": 0.8, "density_g_per_cm3": 5.64, "volume_Å3_per_atom": 25.29, "magnetic_order": "none", "dimensions_of_bonding": 3, "is_polar": false, "nearest_neighbours_Å": {"Y–Se": 2.86, "Y–Ge": 2.88, "Y–In": 3.0}, "neighbours": {"Y1": "3 Ge (2 at 2.88 and 1 at 2.89 Å) and 3 Se (2 at 3.00 and 1 at 3.02 Å)", "Y2": "3 Se (1 at 2.86 and 2 at 3.00 Å), 2 Ge at 2.88 Å and 1 In at 3.00 Å", "Y3": "3 Se (2 at 2.86 and 1 at 2.95 Å), 1 Ge at 2.89 Å and 2 In at 3.01 Å", "In": "6 Y (2 at 3.00 and 4 at 3.01 Å) [octahedron, angles 86 to 94°]", "Ge": "6 Y (4 at 2.88 and 2 at 2.89 Å) [octahedron, angles 87 to 96°]", "Se1": "6 Y (4 at 2.86 and 2 at 3.02 Å) [SeY₆ octahedron, angles 86 to 94°]", "Se2": "6 Y (1 at 2.86, 1 at 2.95 and 4 at 3.00 Å) [SeY₆ octahedron, angles 86 to 94°]"}, "shortest_distances_of_other_pairs_Å": {"Y–Y": 3.97}, "lowest_mixture_of_other_formulas": [{"formula": "Y3GeSe2", "space_group": "Immm", "share_of_atoms": 0.735, "formation_energy_eV_per_atom": -1.843, "structure_is_from": "OQMD"}, {"formula": "Y11In6Ge4", "space_group": "I4/mmm", "share_of_atoms": 0.206, "formation_energy_eV_per_atom": -0.839, "structure_is_from": "the Materials Project"}, {"formula": "Y3In5", "space_group": "Pnma", "share_of_atoms": 0.039, "formation_energy_eV_per_atom": -0.637, "structure_is_from": "the Materials Project"}, {"formula": "Y2GeSe", "space_group": "I4_1/amd", "share_of_atoms": 0.02, "formation_energy_eV_per_atom": -1.663, "structure_is_by_analogy": true}], "energy_above_that_mixture_meV_per_atom": 95}, "notes_on_the_results": {"notes": ["Through its 3 Se, each Y shares edges with 3 Y, and corners with 9 Y (Y–Se–Y 86 to 180°). That count leaves out In and Ge.", "The formation energy is relative to hcp Y (ferromagnetic in r²SCAN+rVV10, unlike the real metal; the moments lower that metal by about 40 meV per Y atom), fcc In, diamond Ge and trigonal Se.", "No lower state came from starting with parallel spins."], "on_the_method": {"known_error": "On compounds with a large volume per atom in our tests, it missed measured formation enthalpies by 0.06 eV per atom and volumes by 1.7% on average. Its competing phases and elements may have used any of our builds. Put on one zero, their energies agreed within 0.13 meV per atom in nine of ten, but about one magnetic run in fifty ended in another state."}}, "run_times": {"relaxation_and_ground_state": ["The learned potential PET-MAD, first guess at the structure, which DFT may not use (12 atoms): 9 s on 4 vCPUs (AMD EPYC).", "r²SCAN+rVV10 single point (12 atoms, 36 k-points, spin-polarised): 35 s on 4 vCPUs (Intel Xeon).", "r²SCAN+rVV10 single point, 4 runs (12 atoms): from 8 s (135 k-points, light settings) to 45 s (135 k-points, spin-polarised, light settings) on 16 vCPUs (Intel Xeon), summing to 86 s.", "r²SCAN+rVV10 relaxation (12 atoms, 135 k-points, 5 steps): 16 s on 16 vCPUs (Intel Xeon).", "r²SCAN+rVV10 single point with band energies (12 atoms, 160 k-points, bands at 225 k-points): 31 s on 16 vCPUs (Intel Xeon).", "Together these used 38 vCPU-minutes."]}}